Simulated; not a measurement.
{"formula": "ScMgSn4", "space_group": "I4/mcm", "property": "Bader charges", "method": {"name": "r²SCAN, with Bader's analysis of the density", "program": "our DFT code", "known_error": "In our tests on over 100 crystals, our DFT code's and VASP's mean charges of an element differed by 0.01 e in the median, and by about 0.3 e at most, in perchlorates, where our DFT code's match a calculation with all the electrons."}, "notes": ["A Bader charge is not an oxidation state: in a salt it's usually smaller, and in an alloy it also counts how the atoms share the space.", "Our own script averages the atoms' charges, and gives any maximum of the density on a bond between two like atoms of a non-metal or metalloid to those atoms.", "Electrons between the atoms, as in an electride, count as an atom's unless the density has a maximum there.", "The values leave out spin–orbit coupling.", "The remaining notes are on the crystal's structure and ground state.", "r²SCAN puts grey tin, the reference for Sn, about 0.1 eV per atom too far below white tin, the metal (against the real difference in Mehl et al., arXiv:2010.07168). So a metal's formation energy can be about 0.1 eV too high for each Sn atom, as our fit to measured intermetallics also finds, with a wide scatter. That changes its energy above the hull only where elemental Sn is a competing phase."], "values": {"mean_charges_e": {"Sc": 1.43, "Mg": 1.54, "Sn": -0.74}, "mean_basin_volumes_Å3": {"Sc": 13.2, "Mg": 6.4, "Sn": 32.9}}, "structure": {"cell": {"a": 6.811, "c": 13.035}, "sites": [["Sc", "4a", 0, 0, 0.25], ["Mg", "4c", 0, 0, 0], ["Sn", "16l", 0.1569, 0.6569, 0.1164]], "relaxed_in": "r²SCAN", "starting_structure": "a calculated one from the Alexandria database"}, "ground_state": {"method": "r²SCAN", "program": "our DFT code", "energy_above_hull_meV_per_atom": 118, "magnetic_order": "none"}, "run_times": {"this_property": ["Our DFT code, r²SCAN single point with Bader charges (12 atoms, 288 k-points): 19 s on 4 vCPUs (AMD EPYC)."]}}